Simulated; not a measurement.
{"formula": "SnO2", "space_group": "P4_2/mnm", "property": "point defect", "of": {"defect": "Ag on Sn's site"}, "method": {"name": "HSE06 supercell at one k-point, with the atoms relaxed from where r²SCAN left them after a search in PBEsol, and corrected for its size, with r²SCAN's changes of energy in a larger supercell of 144 atoms", "program": "VASP 6.6.1, with our DFT code for the band gap and the permittivities, and pydefect 0.10.1 for the correction", "known_error": "Twelve levels of V to Ni in five semiconductors, none an oxide or halide, lay 0.2 eV too near the valence band on average and up to 0.75; those tests had no larger supercell, no relaxation in the hybrid and no 4d or 5d guest. This method failed a later check on impurities of many sorts, though it would have passed without the cases in Ge. It missed 11 of 52 measured levels, and we allowed at most a fifth. With each missed one put at a band edge, it was off by 17% of the gap on average, and a guess of mid-gap by 24%. That leaves out 54 more, which it hadn't settled or hadn't been run for. Of the 33 in hosts other than Ge it missed 2, and was off by 9%, against that guess's 24%."}, "notes": ["Charges from +1 to −3 were calculated, in a supercell of 72 atoms whose images lie 9.5 Å apart. There, at one mean-value k-point, away from Γ, VASP relaxed 19 defect structures with PBEsol, and then, with r²SCAN, the best at each charge that the defect held. A relaxation stops, often at its first step in the second functional, once it is predicted to gain under 4 meV more in the first or 8 meV in the second, and that gain is counted. One that runs out of steps may have up to 50 meV left. The size correction (after Kumagai and Oba) uses a static permittivity of 9.6 to 11.9 by axis.", "Each charge's spin was chosen at a k-point that splits degenerate levels, and in PBEsol unless another came close there, so a higher one may be the true one. Only the nearest neighbours are listed, so longer bonds may be left out.", "The remaining notes are on the crystal's structure and ground state.", "The gap of an oxide of Zn, Cd, In or tetravalent Sn in r²SCAN is often half the real one."], "caution": "Some of these results are doubtful; see the notes after them.", "structure": {"cell": {"a": 4.76, "c": 3.201}, "sites": [["Sn", "2a", 0, 0, 0], ["O", "4f", 0.3059, 0.3059, 0]], "relaxed_in": "r²SCAN", "starting_structure": "a measured one from the Crystallography Open Database"}, "values": {"host_band_gap_eV": 2.84, "stable_charges": [1, 0, -1, -2], "transition_levels": [{"charges": "+1/0", "above_valence_band_eV": 0.86, "below_conduction_band_eV": 1.98}, {"charges": "0/-1", "above_valence_band_eV": 1.4, "below_conduction_band_eV": 1.44}, {"charges": "-1/-2", "above_valence_band_eV": 2.8, "below_conduction_band_eV": 0.04}], "capture_of_a_carrier": {"charge_before": 0, "captures": "electron", "zero_phonon_line_eV": 1.44, "relaxation_energy_eV": 0.87, "mean_phonon_energy_meV": 75, "huang_rhys_factor": 11.6, "classical_barrier_to_nonradiative_capture_eV": 0.1, "emission_peak_if_radiative_eV": null, "emission_width_at_300_K_eV": null}}, "ground_state": {"method": "r²SCAN", "program": "our DFT code", "energy_above_hull_meV_per_atom": 0, "magnetic_order": "none"}, "notes_on_the_results": {"notes": ["VASP then relaxed the perfect cell and five of the defect's structures in HSE06, on the same lattice. The perfect cell's atoms hardly moved. The valence-band top is the perfect cell's highest level, moved by r²SCAN's step from its k-point to the true top, and the gap of 2.8 eV is HSE06's by our DFT code. These values leave out spin–orbit coupling, which hardly changes the ground state's gap.", "With r²SCAN, VASP also relaxed the states that are stable or nearly so in a larger supercell, of 144 atoms whose images lie 13.5 Å apart, and corrected them likewise. That changed their energies by +0.06 eV at +1, +0.03 eV at 0, +0.02 eV at −1 and +0.11 eV at −2. HSE06 wasn't run in that cell, and its energies at those charges are given the same changes.", "As the Fermi level rises through the gap, the defect's charge goes from +1 to 0, then −1, then −2. (+1/0) lies 0.86 eV above the valence-band top and 1.98 eV below the conduction-band bottom. (0/−1) lies 1.40 eV above the valence-band top and 1.44 eV below the conduction-band bottom. (−1/−2) lies 2.80 eV above the valence-band top and 0.04 eV below the conduction-band bottom.", "Counting from the valence-band top, the study from r²SCAN's energies, in the same gap, has (+1/0) at 1.18 eV; (0/−1) at 1.79 eV.", "At a charge of −2, with one unpaired electron and 58% of the atoms' spin on one Ag, it has 6 O at 2.12 to 2.31 Å, where Sn had 6 O at 2.06 Å. At a charge of −1, with two unpaired electrons and 44% of the atoms' spin on one Ag, it has 6 O at 2.11 to 2.14 Å, where Sn had 6 O at 2.06 Å. At a charge of 0, with one unpaired electron and 79% of the atoms' spin on one Ag and two O, it has 6 O at 2.02 to 2.17 Å, where Sn had 6 O at 2.06 Å. At a charge of +1, it has 6 O at 2.01 Å, where Sn had 6 O at 2.06 Å.", "The defect's own relaxation in HSE06 gained 0.01 eV at +1, 0.01 eV at 0, 0.00 eV at −1, 0.01 eV at −2 and 0.12 eV at −3.", "At a charge of 0 the defect can capture an electron from the conduction-band bottom, which frees 1.44 eV. The atoms then move, by 1.3 amu^½ Å in mass-weighted distance, and give 0.87 eV to phonons, so the emission peaks at 0.58 eV. Of that relaxation, 0.31 eV is the correction for the cell's size, mostly for the ions' polarisation beyond it. The motion and its forces are only those within the cell. By the forces that set off that motion, the phonons' mean energy is 75 meV, and so the Huang–Rhys factor is 12. That makes the band 0.60 eV wide at half its height in the cold, and 0.63 eV at 300 K. The two states' parabolas cross 0.10 eV up, which is the classical barrier to capture without light. Any error in HSE06's gap passes into these energies. Stiff modes rule the phonons' mean energy, so the Huang–Rhys factor is a lower bound. This isn't the light of a transition within Ag's own d or f shells, which wasn't calculated. By these energies so much of what the capture frees goes to phonons that it would hardly give light, so its peak and width are only for information. In our one test, HSE06 put the emission of C in GaN 0.6 eV too low.", "Where Ag has a partly filled d or f shell, its levels are less sure, since its starting structures and spins come from semilocal functionals, and a hybrid too can misplace such a shell. That near the conduction-band bottom, and at so high a charge, (−1/−2) may not lie in the gap at all, given the error of the correction for the cell's size.", "HSE06 often makes so wide a gap too narrow, by a few tenths of an eV or, in the widest, by over 2 eV, so levels may lie further from one edge or both than is given, and one just inside the true gap may be missed.", "The functionals r²SCAN and HSE06 agree that this defect can turn positive (a donor level) or negative (an acceptor level), but not on its charges: in r²SCAN it is stable at a charge of +1, 0 and −1; in HSE06 at +1, 0, −1 and −2. A level counts here however deep it is, and needn't dope the crystal. Of the levels that can be compared, (0/−1) differs most: r²SCAN and HSE06 put it 63% and 49% of the way up their gaps, and differ by 14% of the gap. These results aren't independent: the hybrid starts from r²SCAN's structures and spins and tries no other charge, and r²SCAN takes HSE06's band edges. The defect wasn't calculated in DD-RSH-CAM.", "Across a series of dopants on Sn's site in this crystal, r²SCAN, HSE06 and DD-RSH-CAM only partly agree on the trend of the levels that all three give as values. Among 12 dopants, 15 pairs of those levels have the same charges and lie at least 5% of the gap apart in some functional, and all three put 10 of these pairs in the same order. That leaves out any level that one of them doesn't settle, on which they may agree less. On whether a dopant can turn positive, negative, both or neither anywhere in the gap, they agree for 8 of the 12 whose stable charges all three give."]}, "run_times": {"this_property": ["Our DFT code, r²SCAN single point (6 atoms, 175 k-points): 2 s on 4 vCPUs (AMD EPYC).", "Our DFT code, HSE06 single point (6 atoms, 175 k-points): 9 s on 16 vCPUs (AMD EPYC).", "Our DFT code, r²SCAN single point with band energies (6 atoms, 250 k-points, bands at 4 k-points): 5 s on 4 vCPUs (AMD EPYC).", "Our DFT code, r²SCAN DFPT Γ-point phonons, permittivity and Born charges with their ground state (6 atoms, 192 k-points, further k-points of its own for the field's response): 4 s on one H100 GPU.", "pydefect, finite-size charge corrections, 30 runs: 2 to 4 s each on 4 vCPUs, summing to 81 s.", "Its runs, timed or not, include those on the perfect crystal, and the semilocal search for the defect's structures."]}}